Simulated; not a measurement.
{"formula": "ScPdSi", "space_group": "Pnma", "property": "surface energy and work function", "of": {"face": "(0 0 1)", "termination": "Sc, with Si at 0.64 Å beneath it as cut"}, "method": {"name": "r²SCAN on a slab", "program": "dft", "known_error": "In our r²SCAN tests, work functions were 0.2 eV too low on average and up to 0.7 (37 faces of 16 crystals), and five elements' mean surface energies within 21% of measurement; compounds' are untested."}, "notes": ["The surface stress is rough: in our test on one face of a metal, it went from 0.8 to 1.9 N/m with the mesh and the thickness.", "The cut breaks 22.4 Sc–Pd (2.92 to 3.01 Å), 14.9 Sc–Si (2.86 Å), 7.5 Pd–Si (2.48 Å) and 7.5 Sc–Sc (3.39 Å) bonds per nm², for the two new faces together.", "The slab is bare and stoichiometric. A learned potential (PET-OMat) chose its cut and starting positions, from which r²SCAN relaxed it. A reconstruction may have been missed, and no other thickness was tried."], "values": {"surface_energy_J_per_m2": 1.88, "work_function_eV": 3.34, "tensile_surface_stress_averaged_over_directions_N_per_m": 1.4, "outer_atoms_move_out_from_slab_middle_A": {"Sc": -0.24}}, "structure": {"cell": {"a": 6.574, "b": 4.071, "c": 7.412}, "sites": [["Sc", "4c", 0.0085, 0.25, 0.1941], ["Pd", "4c", 0.1711, 0.25, 0.573], ["Si", "4c", 0.283, 0.25, 0.893]], "relaxed_in": "r²SCAN", "starting_structure": "a calculated one from the Materials Project", "slab": {"atoms": 24, "thickness_A": 14.8, "surface_cell": {"a": 4.07, "b": 6.57, "gamma": 90.0}}}, "ground_state": {"method": "r²SCAN", "program": "dft", "energy_above_hull_meV_per_atom": 0, "magnetic_order": "none"}, "notes_on_the_results": {"notes": ["Another cut of this face gives 1.86 J/m²."]}, "run_times": {"this_property": ["The learned potential PET-OMat, first guess at the structure, which DFT may not use (12 atoms): 10 s on 4 vCPUs (Intel Xeon).", "The learned potential PET-OMat, screening and relaxations of candidate slabs, 3 runs (at most 112 atoms): from 30 s (1 face) to 2.4 min (13 faces) on 16 vCPUs (Intel Xeon), summing to 3.5 min.", "r²SCAN relaxation in a fixed cell, 4 runs (cell with vacuum, 6 steps): from 25 s (24 atoms, 45 k-points) to 58 s (36 atoms, 36 k-points) on 16 vCPUs (AMD EPYC), summing to 2.8 min.", "r²SCAN single point, 7 runs: from 16 s (12 atoms, 1,134 k-points) to 44 s (24 atoms, 126 k-points, cell with vacuum) on 16 vCPUs (AMD EPYC), summing to 3.4 min.", "Together these used 2.6 vCPU-hours.", "These runs were for 4 cuts of its faces together."]}}